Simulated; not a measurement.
{"step": "Zn(C2H5)2F* + MoOF3* → MoO(C2H5)F3* + Zn(C2H5)F*", "face": "Mo(110)", "about": "Part of a network of reactions for the thermal atomic layer deposition of Mo on itself. The slab was cut from the crystal at rev-vdW-DF2's lattice (a = 3.149 Å), and is 6.7 Å thick, with its lowest 50% of atoms held. In rev-vdW-DF2's tests of this slab with Cl, CO and an adatom, a finer k-mesh than the energies' moved an energy of adsorption by up to 0.03 eV (1.5%), a wider cell (where the site was the same) by 0.02 eV (0.8%), and more held layers by 0.02 eV (0.9%), where the percentages are of those energies' mean size. ", "method": "Plane-wave PAW DFT in our DFT code. rev-vdW-DF2 made the structures and vibrations, from starts that learned potentials proposed, and r²SCAN+rVV10, optB88-vdW and RPBE are single points on those structures. optB88-vdW is close kin to rev-vdW-DF2, so their agreement shows little, and RPBE has no dispersion, so it binds large fragments too weakly. A star marks what is adsorbed. Each fragment is alone in its cell on a clean face, where a film that grows is crowded and rough. Energies are electronic, with no zero-point energy unless they say so. The slab is Mo100, with its lowest 50 atoms held, in a cell of 1.75 nm² by 25 Å, with a dipole correction. Its k-mesh is 2×2 shifted for structures and 3×3 for energies, which are extrapolated from a Gaussian smearing of 0.2 eV. Each energy had a search for lower electronic states. rev-vdW-DF2's also tested for a magnet, and the other methods have spin only where it found one. Wavenumbers are with the slab held still, so by the reduced mass the stretch of a bond to one of its atoms is too low, by up to about half where that atom is much the lighter. Reactants and products are each at their lowest found, and apart, from runs that aren't among those timed here. Atoms count as bonded within 1.22 times the sum of their covalent radii plus 0.1 Å, and hollows of different stacking aren't told apart.", "search": "The learned potential PET-MAD began 54 scans and 120 guesses with the bonds half made, and refined the lowest, which it also tried at 72 other places. Another learned potential climbed from 32 copies of the lowest tops. DFT tried 3 of the lowest paths, and a lower one may exist. Moves between sites and conformers are taken to be faster than the step. One calculator jumped between all these structures, which is the likely cause of any warning on its trajectory's energy. This is a second and harder search, whose top is given in place of the first one's.", "known_errors": ["Against 15 barriers of small molecules on Ru, Rh, Ir and NiAl, derived from measurements (three are those of functionals that match molecular beams, one of them RPBE), the mean absolute error was 0.41 eV (46% of the mean size) in rev-vdW-DF2, 0.50 (55%) in r²SCAN+rVV10, 0.35 (39%) in optB88-vdW and 0.16 (18%) in RPBE. On average rev-vdW-DF2 put the 7 from the gas 0.56 eV (77%) too low, the 5 splittings on the surface 0.29 eV (31%) too low and the 3 recombinations 0.28 eV (22%) too high. In rev-vdW-DF2, 29 differences between them of over 0.2 eV (0.87 on average) were 58% off, and 86% had the right sign. So rev-vdW-DF2 missed our pass mark (0.2 eV and 25%, with differences under 50% off and 85% right in sign). RPBE met it. Trends between faces are barely tested. No measured case had a halogen, a precursor or a large ligand, or was on Mo or a silicide.", "In all 26 whole reactions that were checked against tabulated enthalpies (of metal halides, carbonyls and RuO₄), all four methods put the way from the gaseous precursor to the film too far uphill, by a mean 1.6 to 1.9 eV a molecule (47% to 57% of the mean size). Their spread doesn't show this error, and how it's shared among the steps is unknown.", "A random 162 steps were searched again on PET-MAD alone, about three times as hard and from another seed. In rev-vdW-DF2 its top was over 0.1 eV lower (about 14% of a typical barrier) in 24, and that much higher in 11. Only 10 of the lower ones were converged saddles that lead to the products, and those were at most 0.5 eV lower.", "As a test of the program alone, VASP made r²SCAN+rVV10 single points on the same structures for 1099 steps of smaller fragments without spin. Its barriers differed from our DFT code's by a mean 0.004 eV (0.6% of their mean size), and by at most 0.03."], "outcome": "The top is a saddle that was converged on DFT's forces, with a negative curvature along its mode. DFT relaxations from its two sides gave the structures before and after it. Those could stop at 0.05 eV/Å, so either may be a shelf and no true minimum.", "top_above_the_reactants_eV": {"rev-vdW-DF2": 1.17, "r²SCAN+rVV10": 1.19, "optB88-vdW": 1.15, "RPBE": 1.41, "range": "0.26 eV, 21% of their mean size (0.04 eV without RPBE)"}, "reaction_energy_eV": {"rev-vdW-DF2": 0.0, "r²SCAN+rVV10": -0.05, "optB88-vdW": 0.04, "RPBE": 0.44, "range": "0.49 eV, 370% of their mean size (0.09 eV without RPBE)", "signs": "differ"}, "rates": {"about": "By transition-state theory, at kT/h over the highest in free energy of the top and the two sides, with no tunnelling, diffusion or count of equivalent paths. Where two fragments meet, a constant is per site, and is to be multiplied by both coverages. The adsorbate's atoms vibrate harmonically on a rigid slab, with imaginary modes and those under 50 cm⁻¹ raised to that, which understates the entropy of what is loosely bound.", "°C": [200, 300, 400], "forward": {"rev-vdW-DF2_zero_point_change_to_the_top_eV": -0.04, "rev-vdW-DF2_prefactor_over_the_top_at_300_°C_per_s": "7.6e+11", "log10_rate_constant_per_s": {"rev-vdW-DF2": [-0.2, 2.0, 3.4], "r²SCAN+rVV10": [-0.4, 1.8, 3.3], "optB88-vdW": [0.0, 2.1, 3.6], "RPBE": [-2.8, -0.2, 1.6], "range": [2.8, 2.3, 2.0], "range_without_RPBE": [0.4, 0.3, 0.3]}}, "backward": {"rev-vdW-DF2_zero_point_change_to_the_top_eV": -0.05, "rev-vdW-DF2_prefactor_over_the_top_at_300_°C_per_s": "4.6e+13", "log10_rate_constant_per_s": {"rev-vdW-DF2": [1.7, 3.9, 5.4], "r²SCAN+rVV10": [1.0, 3.3, 4.9], "optB88-vdW": [2.3, 4.3, 5.8], "RPBE": [3.8, 5.6, 6.8], "range": [2.8, 2.3, 1.9], "range_without_RPBE": [1.3, 1.0, 0.9]}}}, "in_rev-vdW-DF2": {"apart": {"Zn(C2H5)2F*": "Zn to 3 Mo; C to 1 Mo (×2); F to 1 Mo", "MoOF3*": "Mo to 4 Mo; F to 1 Mo (×2); O to 1 Mo", "MoO(C2H5)F3*": "Mo to 4 Mo; C to 1 Mo; H to 1 Mo; F to 1 Mo (×2); O to 3 Mo", "Zn(C2H5)F*": "Zn to 4 Mo; C to 1 Mo; H to 1 Mo; F to 1 Mo"}, "along_the_path": {"before": {"eV_against_the_top_on_the_structures_mesh": -1.15, "parting_Zn1–C9_Å": 2.01, "forming_C9–Mo17_Å": 3.98, "bonded": "Zn to 3 Mo; C to 1 Mo (×2); F to 1 Mo (×3); Mo to 4 Mo; O to 1 Mo"}, "top": {"eV_against_the_top_on_the_structures_mesh": 0.0, "parting_Zn1–C9_Å": 2.37, "forming_C9–Mo17_Å": 2.38, "bonded": "Zn to 3 Mo; F to 1 Mo (×3); Mo to 4 Mo; O to 1 Mo"}, "after": {"eV_against_the_top_on_the_structures_mesh": -1.09, "parting_Zn1–C9_Å": 4.15, "forming_C9–Mo17_Å": 2.65, "bonded": "Zn to 3 Mo; C to 2 Mo; H to 1 Mo (×2); F to 1 Mo (×3); Mo to 4 Mo; O to 1 Mo"}}, "at_the_top": {"bonds_to_the_slab_Å": {"Zn1–Mo(s)": [2.67, 2.7, 2.98], "F16–Mo(s)": [2.07], "Mo17–Mo(s)": [2.56, 3.03, 3.07, 3.3], "F19–Mo(s)": [2.07], "F20–Mo(s)": [2.01], "O21–Mo(s)": [1.98]}, "own_bonds_Å": {"Zn1–C2": 2.03, "C2–C5": 1.52, "Zn1–C9": 2.37, "C9–C12": 1.5, "Zn1–F16": 2.1, "C9–Mo17": 2.38, "Mo17–F18": 1.91, "Mo17–F19": 2.15, "Mo17–F20": 2.26, "Mo17–O21": 1.84}, "bader_charge_e": -2.02, "bader_charges_e": {"Zn1": 0.65, "C2": -0.34, "C5": 0.03, "C9": -0.36, "C12": 0.04, "F16": -0.71, "Mo17": 1.65, "F18": -0.62, "F19": -0.68, "F20": -0.68, "O21": -0.96}, "work_function_eV": {"clean": 4.84, "with_it": 4.8}, "d_band_centre_of_the_bonded_atoms_when_clean_eV": -0.2, "largest_move_of_a_slab_atom_Å": 0.18, "wavenumbers_cm-1": "406i 52 62 68 71 88 93 99 108 114 127 150 157 170 177 189 196 217 225 234 239 254 257 281 300 343 378 392 433 446 455 490 539 577 637 714 828 858 926 990 1016 1022 1107 1119 1139 1257 1338 1351 1354 1378 1393 1421 1430 2561 2593 2700 2858 2933 2951 2955 2990 2994 2997", "structure_Å": "Zn1 0.00 0.00 2.24; C2 0.55 -1.89 2.71; H3 0.29 -2.73 2.00; H4 -0.11 -2.12 3.56; C5 2.03 -1.96 3.08; H6 2.39 -2.99 3.25; H7 2.25 -1.36 3.98; H8 2.70 -1.51 2.31; C9 -2.03 1.01 2.95; H10 -1.80 0.19 3.65; H11 -1.96 0.84 1.84; C12 -1.95 2.42 3.45; H13 -2.70 2.59 4.24; H14 -0.96 2.69 3.86; H15 -2.18 3.14 2.64; F16 1.77 1.12 2.22; Mo17 -4.11 0.05 2.30; F18 -4.50 1.03 3.89; F19 -5.51 -1.57 2.17; F20 -6.22 0.84 2.15; O21 -2.97 -1.38 2.12; Mo(s) 0.00 -1.57 0.08; Mo(s) -0.89 1.06 -0.07; Mo(s) 1.85 1.06 0.16; Mo(s) -2.69 -1.57 0.17; Mo(s) -3.63 1.08 0.00; Mo(s) -5.49 -1.59 0.10; Mo(s) -6.39 1.08 0.16"}}, "notes": ["Whatever has over nine atoms other than H is in a wider cell than the rest. Each energy is taken against its own cell's clean slab."], "run_times": ["a search for a fragment's poses with the learned potential PET-MAD (116 atoms): 4,951 s on 16 vCPUs (AMD EPYC 9755).", "a search for a step's saddles with the learned potential PET-MAD (121 atoms): 4,502 s on 16 vCPUs (Intel Xeon 6975P-C).", "rev-vdW-DF2 search for a saddle and its ends in our DFT code, with the learned potential PET-MAD choosing the steps, 3 runs (121 atoms): 4,518 to 6,858 s each on 16 vCPUs (AMD EPYC 9755, Intel Xeon 6975P-C).", "rev-vdW-DF2 relaxation of a slab in our DFT code (100 atoms): 112 s on 16 vCPUs (AMD EPYC).", "rev-vdW-DF2 single point on a slab in our DFT code, with a search for lower electronic states, 2 runs (100 atoms): 64 to 610 s each on 16 vCPUs (AMD EPYC).", "r²SCAN+rVV10 single point on a slab in our DFT code, with a search for lower electronic states, 2 runs (100 to 121 atoms): 253 to 668 s each on 16 vCPUs (AMD EPYC, AMD EPYC 9755).", "optB88-vdW single point on a slab in our DFT code, with a search for lower electronic states, 2 runs (100 to 121 atoms): 78 to 310 s each on 16 vCPUs (AMD EPYC, AMD EPYC 9755).", "RPBE single point on a slab in our DFT code, with a search for lower electronic states, 2 runs (100 to 121 atoms): 63 to 182 s each on 16 vCPUs (AMD EPYC, AMD EPYC 9755).", "searches for saddles and their ends with a learned potential, and not DFT (121 atoms): 31 s on one shared H100.", "rev-vdW-DF2 relaxation of a held top in our DFT code, with the learned potential PET-MAD choosing the steps (121 atoms): 748 s on 16 vCPUs (AMD EPYC 9755).", "a run of our DFT code that needed more memory (121 atoms): 447 s on 16 vCPUs (Intel Xeon 6975P-C).", "rev-vdW-DF2 single point on a slab in our DFT code, with a search for lower electronic states (121 atoms): 641 s on 32 vCPUs (AMD EPYC 9755).", "rev-vdW-DF2 force constants of an adsorbate by finite differences in our DFT code, 4 runs (121 atoms): 2,254 to 4,244 s each on 16 vCPUs (AMD EPYC 9755)."]}